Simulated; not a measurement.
{"step": "Ti(CH3)(Cp)* → Ti(CH3)* + (Cp)*", "abbreviations": {"Cp": "cyclopentadienyl, C5H5"}, "face": "C49-TiSi₂(021)", "about": "Part of a network of reactions for the thermal atomic layer deposition of TiSi2 on itself. The slab was cut from the crystal at rev-vdW-DF2's lattice (a = 3.537, b = 13.585, c = 3.572 Å), and is 8.6 Å thick, with its lowest 56% of atoms held and Si outermost. In rev-vdW-DF2 it had the lowest surface energy, by only 0.1%, of 34 endings of 9 low-index faces that aren't polar, each in its smallest cell, at chemical potentials midway between those of the film's equilibria with its two neighbouring solids. In rev-vdW-DF2's tests of this slab with Cl, CO and an adatom, a finer k-mesh than the energies' moved an energy of adsorption by up to 0.010 eV (0.7%), a wider cell (where the site was the same) by 0.01 eV (0.8%), and more held layers by 0.04 eV (3.3%), where the percentages are of those energies' mean size. By rev-vdW-DF2's static energies this ending would take up more Si even at the film's Si-poor limit, so a lone fragment here binds to a face that would probably be partly covered. The solid TiSi2 of a cycle's reactions is the usual form, against which this one's static energy is -0.015 eV an atom in rev-vdW-DF2. The film is taken to be this form of the crystal, though it may grow in another, or be amorphous.", "method": "Plane-wave PAW DFT in our DFT code. rev-vdW-DF2 made the structures and vibrations, from starts that learned potentials proposed, and r²SCAN+rVV10, optB88-vdW and RPBE are single points on those structures. optB88-vdW is close kin to rev-vdW-DF2, so their agreement shows little, and RPBE has no dispersion, so it binds large fragments too weakly. A star marks what is adsorbed. Each fragment is alone in its cell on a clean face, where a film that grows is crowded and rough. Energies are electronic, with no zero-point energy unless they say so. The slab is Ti30Si60, with its lowest 50 atoms held, in a cell of 1.36 nm² by 25 Å, with a dipole correction. Its k-mesh is 2×2 shifted for structures and 3×3 for energies, which are extrapolated from a Gaussian smearing of 0.2 eV. Each energy had a search for lower electronic states. rev-vdW-DF2's also tested for a magnet, and the other methods have spin only where it found one. Wavenumbers are with the slab held still, so by the reduced mass the stretch of a bond to one of its atoms is too low, by up to about half where that atom is much the lighter. Reactants and products are each at their lowest found, and apart, from runs that aren't among those timed here. Atoms count as bonded within 1.22 times the sum of their covalent radii plus 0.1 Å, and hollows of different stacking aren't told apart.", "search": "The learned potential PET-MAD began 64 scans, and refined the lowest, which it also tried at 24 other places. Another learned potential climbed from 32 copies of the lowest tops. DFT tried 3 of the lowest paths, and a lower one may exist. Moves between sites and conformers are taken to be faster than the step. One calculator jumped between all these structures, which is the likely cause of any warning on its trajectory's energy.", "known_errors": ["Against 15 barriers of small molecules on Ru, Rh, Ir and NiAl, derived from measurements (three are those of functionals that match molecular beams, one of them RPBE), the mean absolute error was 0.41 eV (46% of the mean size) in rev-vdW-DF2, 0.50 (55%) in r²SCAN+rVV10, 0.35 (39%) in optB88-vdW and 0.16 (18%) in RPBE. On average rev-vdW-DF2 put the 7 from the gas 0.56 eV (77%) too low, the 5 splittings on the surface 0.29 eV (31%) too low and the 3 recombinations 0.28 eV (22%) too high. In rev-vdW-DF2, 29 differences between them of over 0.2 eV (0.87 on average) were 58% off, and 86% had the right sign. So rev-vdW-DF2 missed our pass mark (0.2 eV and 25%, with differences under 50% off and 85% right in sign). RPBE met it. Trends between faces are barely tested. No measured case had a halogen, a precursor or a large ligand, or was on Mo or a silicide.", "In all 26 whole reactions that were checked against tabulated enthalpies (of metal halides, carbonyls and RuO₄), all four methods put the way from the gaseous precursor to the film too far uphill, by a mean 1.6 to 1.9 eV a molecule (47% to 57% of the mean size). Their spread doesn't show this error, and how it's shared among the steps is unknown.", "A random 162 steps were searched again on PET-MAD alone, about three times as hard and from another seed. In rev-vdW-DF2 its top was over 0.1 eV lower (about 14% of a typical barrier) in 24, and that much higher in 11. Only 10 of the lower ones were converged saddles that lead to the products, and those were at most 0.5 eV lower.", "As a test of the program alone, VASP made r²SCAN+rVV10 single points on the same structures for 1099 steps of smaller fragments without spin. Its barriers differed from our DFT code's by a mean 0.004 eV (0.6% of their mean size), and by at most 0.03."], "outcome": "The top is a saddle that was converged on DFT's forces, with a negative curvature along its mode. DFT relaxations from its two sides gave the structures before and after it. Those could stop at 0.05 eV/Å, so either may be a shelf and no true minimum. It's the highest point of a path of several stages, not all of which DFT followed.", "top_above_the_reactants_eV": {"rev-vdW-DF2": 1.66, "r²SCAN+rVV10": 1.8, "optB88-vdW": 1.61, "RPBE": 1.54, "range": "0.26 eV, 16% of their mean size (0.19 eV without RPBE)"}, "reaction_energy_eV": {"rev-vdW-DF2": 1.06, "r²SCAN+rVV10": 1.12, "optB88-vdW": 1.06, "RPBE": 1.07, "range": "0.06 eV, 6% of their mean size (0.06 eV without RPBE)", "signs": "agree"}, "rates": {"about": "By transition-state theory, at kT/h over the highest in free energy of the top and the two sides, with no tunnelling, diffusion or count of equivalent paths. Where two fragments meet, a constant is per site, and is to be multiplied by both coverages. The adsorbate's atoms vibrate harmonically on a rigid slab, with imaginary modes and those under 50 cm⁻¹ raised to that, which understates the entropy of what is loosely bound.", "°C": [200, 300, 400], "forward": {"rev-vdW-DF2_zero_point_change_to_the_top_eV": -0.13, "rev-vdW-DF2_prefactor_over_the_top_at_300_°C_per_s": "2.7e+13", "log10_rate_constant_per_s": {"rev-vdW-DF2": [-3.0, -0.1, 2.0], "r²SCAN+rVV10": [-4.5, -1.3, 1.0], "optB88-vdW": [-2.5, 0.4, 2.4], "RPBE": [-1.8, 1.0, 2.9], "range": [2.7, 2.3, 1.9], "range_without_RPBE": [2.0, 1.7, 1.4]}}, "backward": {"rev-vdW-DF2_zero_point_change_to_the_top_eV": -0.06, "rev-vdW-DF2_prefactor_over_the_top_at_300_°C_per_s": "1.7e+13", "log10_rate_constant_per_s": {"rev-vdW-DF2": [7.4, 8.5, 9.3], "r²SCAN+rVV10": [6.6, 7.8, 8.7], "optB88-vdW": [7.9, 8.9, 9.6], "RPBE": [8.8, 9.7, 10.3], "range": [2.2, 1.9, 1.6], "range_without_RPBE": [1.3, 1.1, 0.9]}}}, "in_rev-vdW-DF2": {"apart": {"Ti(CH3)(Cp)*": "Ti to 4 Si and 2 Ti; C to 1 Si", "Ti(CH3)*": "Ti to 4 Si and 2 Ti; C to 1 Si", "(Cp)*": "C to 1 Si"}, "along_the_path": {"before": {"eV_against_the_top_on_the_structures_mesh": -0.13, "parting_Ti1–C10_Å": 2.45, "bonded": "Ti to 3 Si and 2 Ti; C to 1 Ti; C to 1 Si"}, "top": {"eV_against_the_top_on_the_structures_mesh": 0.0, "parting_Ti1–C10_Å": 2.67, "bonded": "Ti to 3 Si and 2 Ti; C to 1 Si"}, "after": {"eV_against_the_top_on_the_structures_mesh": -0.13, "parting_Ti1–C10_Å": 3.19, "bonded": "Ti to 4 Si and 2 Ti; C to 1 Si"}}, "at_the_top": {"bonds_to_the_slab_Å": {"Ti1–Si(s)": [2.45, 2.52, 2.64], "Ti1–Ti(s)": [2.89, 2.99], "C6–Si(s)": [2.1]}, "own_bonds_Å": {"Ti1–C2": 2.14, "C6–C8": 1.47, "Ti1–C10": 2.67, "C8–C10": 1.39, "C10–C12": 1.45, "C6–C14": 1.47, "C12–C14": 1.37}, "bader_charge_e": 0.27, "bader_charges_e": {"Ti1": 1.27, "C2": -0.48, "C6": -0.42, "C8": -0.06, "C10": -0.17, "C12": -0.05, "C14": -0.05}, "work_function_eV": {"clean": 4.95, "with_it": 4.46}, "d_band_centre_of_the_bonded_atoms_when_clean_eV": 1.01, "largest_move_of_a_slab_atom_Å": 0.25, "wavenumbers_cm-1": "52i 75 78 88 115 125 139 182 196 208 238 257 376 406 478 554 600 710 747 779 800 818 872 887 959 981 1018 1058 1086 1095 1212 1272 1340 1360 1376 1401 1486 2847 2931 2993 2995 3061 3114 3127 3133", "structure_Å": "Ti1 0.00 0.00 0.73; C2 1.55 0.04 2.20; H3 1.36 -0.85 2.84; H4 2.62 0.06 1.99; H5 1.31 0.96 2.78; C6 -3.68 -1.75 2.09; H7 -4.26 -2.57 2.54; C8 -2.23 -1.79 2.30; H9 -1.63 -2.70 2.29; C10 -1.79 -0.52 2.63; H11 -0.81 -0.28 3.04; C12 -2.94 0.37 2.67; H13 -2.90 1.44 2.88; C14 -4.07 -0.36 2.39; H15 -5.09 0.02 2.35; Si(s) -0.23 -0.20 -1.90; Ti(s) 2.30 -0.01 -1.02; Ti(s) -0.42 2.35 -1.08; Si(s) 0.59 -2.15 -0.29; Si(s) -2.23 0.43 -0.39; Si(s) -4.27 -2.20 0.13"}}, "run_times": ["a search for a fragment's poses with the learned potential PET-MAD (105 atoms): 766 s on 16 vCPUs (AMD EPYC).", "a search for a step's saddles with the learned potential PET-MAD (105 atoms): 3,598 s on 16 vCPUs (Intel Xeon).", "rev-vdW-DF2 search for a saddle and its ends in our DFT code, with the learned potential PET-MAD choosing the steps, 2 runs (105 atoms): 781 to 1,181 s each on 16 vCPUs (AMD EPYC, Intel Xeon).", "rev-vdW-DF2 relaxation of a slab in our DFT code (90 atoms): 52 s on 16 vCPUs (Intel Xeon).", "rev-vdW-DF2 single point on a slab in our DFT code, with a search for lower electronic states, 3 runs (90 to 105 atoms): 31 to 480 s each on 16 vCPUs (AMD EPYC, Intel Xeon).", "r²SCAN+rVV10 single point on a slab in our DFT code, with a search for lower electronic states, 2 runs (90 to 105 atoms): 119 to 152 s each on 16 vCPUs (AMD EPYC).", "optB88-vdW single point on a slab in our DFT code, with a search for lower electronic states, 2 runs (90 to 105 atoms): 33 to 109 s each on 16 vCPUs (AMD EPYC, Intel Xeon).", "RPBE single point on a slab in our DFT code, with a search for lower electronic states, 2 runs (90 to 105 atoms): 44 to 47 s each on 16 vCPUs (AMD EPYC).", "searches for saddles and their ends with a learned potential, and not DFT (105 atoms): 39 s on one shared H100.", "rev-vdW-DF2 force constants of an adsorbate by finite differences in our DFT code, 3 runs (105 atoms): 561 to 654 s each on 16 vCPUs (AMD EPYC, Intel Xeon)."]}